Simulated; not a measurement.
{"formula": "Hf2V4Cu3C3", "space_group": "C2/c", "property": "electric field gradients and quadrupole couplings", "method": {"name": "r²SCAN", "program": "dft", "known_error": "In our tests on 74 crystals, 83 quadrupole couplings of various elements lay typically 10% from the measured ones, and within 25% four times in five, though small ones can be far off."}, "notes": ["The gradients are for atoms at rest. Vzz is the tensor's principal value of largest size. A coupling is the size of eQVzz/h, for the isotope's tabulated quadrupole moment Q (Stone, IAEA, INDC(NDS)-0833, 2021). A site's number counts its element's sites in the structure's order.", "Spin–orbit coupling is left out, which can move the gradients at and beside Hf. In our tests it moved some heavy elements' by next to nothing, and Bi's in Bi₂Se₃ by over half."], "caution": "Some of these results are doubtful; see the notes after them.", "structure": {"cell": {"a": 8.926, "b": 5.149, "c": 13.103, "beta": 103.22}, "sites": [["Hf", "8f", 0.0417, 0.0806, 0.8835], ["V", "8f", 0.1098, 0.4083, 0.0808], ["V", "8f", 0.227, 0.4201, 0.4192], ["Cu", "4e", 0, 0.4276, 0.25], ["Cu", "8f", 0.2442, 0.1592, 0.2514], ["C", "4c", 0.25, 0.25, 0], ["C", "8f", 0.085, 0.2551, 0.5]], "relaxed_in": "r²SCAN", "starting_structure": "a calculated one from the Open Quantum Materials Database"}, "values": {"sites": {"Hf": {"Vzz_1e21_V_per_m2": 14.9, "asymmetry": 0.24, "isotope": "177Hf", "quadrupole_coupling_size_MHz": 1217, "highest_NQR_line_MHz": 259}, "V1": {"Vzz_1e21_V_per_m2": 1.33, "asymmetry": 0.72, "isotope": "51V", "quadrupole_coupling_size_MHz": 1.67, "highest_NQR_line_MHz": 0.337}, "V2": {"Vzz_1e21_V_per_m2": 1.18, "asymmetry": 0.85, "isotope": "51V", "quadrupole_coupling_size_MHz": 1.49, "highest_NQR_line_MHz": 0.294}, "Cu1": {"Vzz_1e21_V_per_m2": -2.39, "asymmetry": 0.43, "Vzz_axis": "along a", "isotope": "63Cu", "quadrupole_coupling_size_MHz": 12.7, "highest_NQR_line_MHz": 6.56}, "Cu2": {"Vzz_1e21_V_per_m2": -2.65, "asymmetry": 0.35, "Vzz_axis": "at 26° to its shortest bond (to Cu)", "isotope": "63Cu", "quadrupole_coupling_size_MHz": 14.1, "highest_NQR_line_MHz": 7.18}, "C1": {"Vzz_1e21_V_per_m2": 0.84, "asymmetry": 0.26}, "C2": {"Vzz_1e21_V_per_m2": -0.57, "asymmetry": 0.31}}}, "ground_state": {"method": "r²SCAN", "program": "dft", "energy_above_hull_meV_per_atom": 54, "magnetic_order": "none"}, "notes_on_the_results": {"notes": ["By Löwdin's projections, Cu1's d orbitals hold 9.65 electrons, and dxy + dx²−y² − (dxz + dyz)/2 − dz² is −0.03, with z along the axis of Vzz; Cu2's d orbitals hold 9.66 electrons, and dxy + dx²−y² − (dxz + dyz)/2 − dz² is −0.03, with z along the axis of Vzz. These counts move charge from anions to cations, so they compare only between sites with like neighbours, and to about 0.03 electron. A positive imbalance makes Vzz more positive, but uneven p orbitals, which aren't counted, often outweigh it.", "At Hf, V1, V2, C1 and C2, a coarser mesh of k-points may change the gradient by up to a quarter, or by 0.04 × 10²¹ V/m² where it is small.", "Where the asymmetry is near 1, Vzz's sign and axis say little."]}, "run_times": {"this_property": ["r²SCAN single point with electric field gradients, 2 runs (24 atoms): 58 s (300 k-points) and 2.4 min (735 k-points) on 16 vCPUs (Intel Xeon).", "r²SCAN single point (24 atoms, 300 k-points): 5.1 min on 16 vCPUs (Intel Xeon).", "Together these used 2.3 vCPU-hours."]}}